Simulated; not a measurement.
{"formula": "C4H2N5O6Rb", "space_group": "Pc", "property": "dielectric response", "method": {"name": "r²SCAN perturbation theory for the field, and r²SCAN+rVV10 finite displacements for the vibrations, at 0 K", "program": "dft"}, "notes": ["Any group that turns in the real crystal, and would add to the static permittivity, is held here in one orientation.", "The indices and the reflectance, at normal incidence, hold well below the gap and above the vibrations, and the polarisability is by Clausius and Mossotti's relation. A single permittivity is a mean over directions, and the single index and the reflectance follow from the mean electronic permittivity. The principal indices are listed lowest first, and the birefringence is their spread.", "Tensors have x along a and y in the plane of a and b, and a Born tensor is that of the atom at its site's listed position, with a row for each direction of the field. An element's sites are numbered in the structure's order.", "The listed frequencies are harmonic, at Γ and transverse, with each degenerate set given once. Stability away from Γ wasn't calculated.", "The static permittivity is for a cell that keeps its shape, so it leaves out any part from a piezoelectric strain.", "The remaining notes are on the crystal's structure and ground state.", "The gap in r²SCAN+rVV10 is typically 20 to 30% too narrow, by our tests."], "caution": "Some of these results are doubtful; see the notes after them.", "values": {"static_permittivity": 4.35, "electronic_permittivity": 2.73, "ionic_permittivity": 1.62, "refractive_index": 1.65, "principal_refractive_indices": [1.565, 1.638, 1.747], "birefringence": 0.182, "reflectance_below_the_gap": 0.06, "electronic_polarisability_Å3_per_formula_unit": 18.4, "static_permittivity_tensor": [[4.14, 0, 0.41], [0, 4.69, 0], [0.41, 0, 4.21]], "electronic_permittivity_tensor": [[2.52, 0, 0.19], [0, 2.68, 0], [0.19, 0, 2.98]], "born_charges_e": [{"site": "Rb", "mean": 1.38, "tensor": [[1.38, -0.09, 0.04], [-0.17, 1.2, -0.07], [0.04, -0.03, 1.56]]}, {"site": "C1", "mean": 1.85, "tensor": [[1.38, 1.0, 0.11], [1.03, 1.84, -0.31], [0.52, 0.11, 2.35]]}, {"site": "C2", "mean": 0.08, "tensor": [[0.25, 0.09, -0.33], [0.11, 0.26, -0.33], [-0.31, -0.37, -0.26]]}, {"site": "C3", "mean": 0.38, "tensor": [[0.16, -0.02, -0.15], [-0.07, 0.24, 0.17], [-0.14, 0.18, 0.75]]}, {"site": "C4", "mean": -0.36, "tensor": [[-0.81, -0.98, 0.1], [-0.85, -1.24, -0.16], [0.14, -0.38, 0.98]]}, {"site": "O1", "mean": -1.34, "tensor": [[-1.29, -0.99, -0.16], [-1.03, -1.86, -0.18], [-0.16, -0.06, -0.88]]}, {"site": "O2", "mean": -1.07, "tensor": [[-1.3, -0.73, -0.49], [-0.76, -1.05, -0.27], [-0.32, -0.16, -0.85]]}, {"site": "O3", "mean": -1.01, "tensor": [[-0.55, -0.18, 0.25], [-0.13, -0.76, 0.78], [-0.05, 0.5, -1.72]]}, {"site": "O4", "mean": -1.35, "tensor": [[-1.23, 1.15, 0.12], [1.05, -1.98, -0.28], [-0.04, -0.08, -0.85]]}, {"site": "O5", "mean": -1.03, "tensor": [[-0.65, 0.18, -0.6], [0.19, -0.61, 0.34], [-0.34, 0.07, -1.82]]}, {"site": "O6", "mean": -1.2, "tensor": [[-0.82, -0.17, -0.04], [-0.21, -0.92, 0.25], [-0.2, 0.02, -1.86]]}, {"site": "N1", "mean": -0.28, "tensor": [[-0.32, -0.05, 0.27], [-0.12, -0.31, 0.35], [0.44, 0.52, -0.2]]}, {"site": "N2", "mean": -0.65, "tensor": [[-0.49, 0.09, -0.07], [0.16, -0.52, 0], [-0.04, -0.07, -0.94]]}, {"site": "N3", "mean": -0.27, "tensor": [[-0.15, 0.09, -0.01], [-0.02, -0.11, 0.06], [-0.38, 0.38, -0.54]]}, {"site": "N4", "mean": 1.8, "tensor": [[1.77, 1.39, -0.24], [1.2, 1.9, -0.9], [0.25, -0.39, 1.72]]}, {"site": "N5", "mean": 1.87, "tensor": [[1.47, -1.54, 0.6], [-1.47, 2.34, -0.31], [0.3, -0.17, 1.8]]}, {"site": "H1", "mean": 0.25, "tensor": [[0.22, -0.04, -0.06], [-0.05, 0.31, 0.07], [-0.08, 0.1, 0.22]]}, {"site": "H2", "mean": 0.94, "tensor": [[0.99, -0.7, 0.66], [-0.74, 1.28, -0.85], [0.38, -0.4, 0.54]]}], "infrared_active_frequencies_cm-1": [43, 44, 62, 72, 78, 79, 84, 86, 90, 94, 96, 99, 103, 114, 116, 118, 122, 127, 129, 138, 139, 142, 148, 153, 154, 165, 175, 220, 225, 243, 243, 260, 271, 371, 375, 389, 390, 433, 443, 447, 449, 481, 497, 520, 524, 575, 577, 671, 673, 684, 685, 740, 741, 742, 745, 757, 758, 788, 790, 816, 817, 834, 840, 895, 895, 997, 998, 1000, 1005, 1026, 1026, 1090, 1093, 1151, 1156, 1199, 1204, 1245, 1245, 1264, 1276, 1285, 1289, 1350, 1352, 1377, 1380, 1409, 1413, 1434, 1450, 1458, 1472, 1498, 1500, 1515, 1520, 1542, 1549, 1720, 1735, 2854, 2866, 3253, 3253], "permittivity_that_each_adds": [0.06, 0.0, 0.17, 0.02, 0.06, 0.03, 0.03, 0.06, 0.0, 0.02, 0.13, 0.01, 0.11, 0.03, 0.04, 0.0, 0.04, 0.02, 0.02, 0.0, 0.02, 0.01, 0.05, 0.08, 0.07, 0.0, 0.02, 0.0, 0.0, 0.0, 0.0, 0.04, 0.03, 0.0, 0.0, 0.01, 0.0, 0.0, 0.01, 0.01, 0.0, 0.0, 0.0, 0.01, 0.01, 0.0, 0.01, 0.0, 0.01, 0.0, 0.0, 0.0, 0.01, 0.0, 0.0, 0.01, 0.02, 0.0, 0.0, 0.0, 0.0, 0.01, 0.0, 0.0, 0.0, 0.0, 0.02, 0.01, 0.01, 0.0, 0.0, 0.0, 0.0, 0.03, 0.03, 0.02, 0.01, 0.01, 0.01, 0.02, 0.02, 0.02, 0.03, 0.0, 0.0, 0.0, 0.0, 0.0, 0.0, 0.0, 0.0, 0.0, 0.0, 0.0, 0.0, 0.02, 0.0, 0.01, 0.0, 0.02, 0.0, 0.02, 0.02, 0.0, 0.0], "other_optical_frequencies_cm-1": [], "highest_polar_longitudinal_frequency_cm-1": 3254}, "structure": {"cell": {"a": 7.883, "b": 5.096, "c": 12.103, "beta": 119.73}, "sites": [["Rb", "2a", -0.0052, 0.2073, 0.001], ["C", "2a", 0.0474, 0.2539, 0.7171], ["C", "2a", 0.2156, 0.4119, 0.8086], ["C", "2a", 0.4372, 0.3053, 0.384], ["C", "2a", 0.5558, 0.4116, 0.6111], ["O", "2a", 0.0074, 0.0602, 0.7727], ["O", "2a", 0.3358, 0.1239, 0.6045], ["O", "2a", 0.6038, 0.1724, 0.7852], ["O", "2a", 0.7126, 0.2214, 0.1098], ["O", "2a", 0.8026, 0.4062, 0.2933], ["O", "2a", 0.9561, 0.3005, 0.6032], ["N", "2a", 0.2943, 0.375, 0.9324], ["N", "2a", 0.2977, 0.3926, 0.2742], ["N", "2a", 0.4374, 0.4428, 0.4804], ["N", "2a", 0.497, 0.2272, 0.6716], ["N", "2a", 0.6958, 0.4028, 0.1764], ["H", "2a", 0.5379, 0.1476, 0.3992], ["H", "2a", 0.8891, 0.0419, 0.2088]], "relaxed_in": "r²SCAN+rVV10", "starting_structure": "a measured one from the Crystallography Open Database"}, "ground_state": {"method": "r²SCAN+rVV10", "program": "dft", "energy_above_hull_meV_per_atom": 517, "magnetic_order": "none"}, "notes_on_the_results": {"notes": ["Of the 1.62 that the ions add to the mean permittivity, 0.17 comes from the vibration at 62 cm⁻¹ (kinetic energy 44% O, 30% Rb and 16% N) and 0.13 from that at 96 cm⁻¹ (43% O, 39% Rb and 10% N). The polar vibrations' mean frequency, weighted by what each adds and taken over inverse squares, is 113 cm⁻¹. That leaves out those under 62 cm⁻¹, which together add only 0.06.", "The lowest optical vibration's kinetic energy is 44% Rb, 35% O and 11% N, and the highest one's 91% H.", "A proton lies in a short hydrogen bond, which harmonic vibrations describe poorly."], "on_the_method": {"known_error": "In our tests against measurements, in r²SCAN, electronic permittivities of main-group and closed-shell compounds were typically 4% too high (65 crystals), and static ones under 20 were 4% off (85, mostly measured at room temperature), but no tested crystal was molecular or hydrogen-bonded."}}, "run_times": {"this_property": ["r²SCAN+rVV10 finite-difference Γ-point phonons with their ground state (36 atoms, 24 k-points): 17 min on 16 vCPUs (Intel Xeon).", "r²SCAN DFPT permittivity and Born charges with their ground state (36 atoms, 24 k-points, further k-points of its own for the field's response): 19 s on 16 vCPUs (Intel Xeon).", "Together these used 4.5 vCPU-hours."]}}